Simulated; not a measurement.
{"formula": "Mn6O5F7", "space_group": "P1", "property": "electric field gradients and quadrupole couplings", "method": {"name": "r²SCAN+U (U = 1.7 eV on Mn)", "program": "dft", "known_error": "In our tests on 74 crystals, none a known magnet or with a U, 83 quadrupole couplings lay typically 10% from the measured ones, but small ones can be far off, and in four salts with nearly degenerate d orbitals Fe's Mössbauer splittings were mostly 1.6 to 3 times too large."}, "notes": ["The gradients are for atoms at rest. Vzz is the tensor's principal value of largest size. A coupling is the size of eQVzz/h, for the isotope's tabulated quadrupole moment Q (Stone, IAEA, INDC(NDS)-0833, 2021). A site's number counts its element's sites in the structure's order.", "The gradients are those of the magnetic state, whose order, uneven filling of the orbitals or slight distortion can give a site a gradient or an asymmetry that the structure's symmetry forbids. Where it makes a site's atoms differ, the largest is given. An NQR line leaves out the hyperfine field of that order, which would split it.", "The remaining notes are on the crystal's structure and ground state.", "In our tests on five chlorides and bromides, the gap in r²SCAN with a U was up to 1.5 eV too narrow. We have tested no fluoride, whose gap may be several eV too narrow.", "r²SCAN+U can choose the wrong magnetic order, or give one to a crystal that really has none."], "caution": "Some of these results are doubtful; see the notes after them.", "structure": {"cell": {"a": 4.698, "b": 5.669, "c": 7.814, "alpha": 84.42, "beta": 87.02, "gamma": 84.17}, "sites": [["Mn", "1a", 0, 0, 0], ["Mn", "1a", -0.003, 0.3452, 0.6641], ["Mn", "1a", 0.4819, 0.1805, 0.3456], ["Mn", "1a", 0.5199, 0.8401, 0.6408], ["Mn", "1a", 0.5419, 0.5403, 0.0088], ["Mn", "1a", 0.9999, 0.6743, 0.3196], ["O", "1a", 0.2918, 0.1316, 0.5642], ["O", "1a", 0.3013, 0.4669, 0.2355], ["O", "1a", 0.7083, 0.8893, 0.4254], ["O", "1a", 0.7169, 0.5586, 0.7547], ["O", "1a", 0.8382, 0.737, 0.0967], ["F", "1a", 0.1774, 0.2818, 0.8982], ["F", "1a", 0.1922, 0.6332, 0.5436], ["F", "1a", 0.2402, 0.9694, 0.2015], ["F", "1a", 0.2944, 0.8066, 0.8599], ["F", "1a", 0.7204, 0.2168, 0.1278], ["F", "1a", 0.7814, 0.0594, 0.7841], ["F", "1a", 0.7995, 0.3802, 0.4441]], "relaxed_in": "r²SCAN+U (U = 1.7 eV on Mn)", "starting_structure": "a calculated one from the Materials Project"}, "values": {"sites": {"Mn1": {"Vzz_1e21_V_per_m2": 5.18, "asymmetry": 0.44, "Vzz_axis": "along its bonds to F and O", "isotope": "55Mn", "quadrupole_coupling_size_MHz": 41.4, "highest_NQR_line_MHz": 12.0}, "Mn2": {"Vzz_1e21_V_per_m2": 0.66, "asymmetry": 0.85, "Vzz_axis": "at 34° to its shortest bond (to O)", "isotope": "55Mn", "quadrupole_coupling_size_MHz": 5.29, "highest_NQR_line_MHz": 1.43}, "Mn3": {"Vzz_1e21_V_per_m2": 3.36, "asymmetry": 0.13, "Vzz_axis": "at 44° to its shortest bond (to O)", "isotope": "55Mn", "quadrupole_coupling_size_MHz": 26.8, "highest_NQR_line_MHz": 8.01}, "Mn4": {"Vzz_1e21_V_per_m2": 2.44, "asymmetry": 0.81, "Vzz_axis": "at 40° to its shortest bond (to O)", "isotope": "55Mn", "quadrupole_coupling_size_MHz": 19.5, "highest_NQR_line_MHz": 5.32}, "Mn5": {"Vzz_1e21_V_per_m2": -5.14, "asymmetry": 0.22, "Vzz_axis": "at 82° to its shortest bond (to O)", "isotope": "55Mn", "quadrupole_coupling_size_MHz": 41.0, "highest_NQR_line_MHz": 12.2}, "Mn6": {"Vzz_1e21_V_per_m2": -1.79, "asymmetry": 0.59, "Vzz_axis": "at 15° to its shortest bond (to O)", "isotope": "55Mn", "quadrupole_coupling_size_MHz": 14.3, "highest_NQR_line_MHz": 4.04}, "O1": {"Vzz_1e21_V_per_m2": -8.45, "asymmetry": 0.34, "isotope": "17O", "quadrupole_coupling_size_MHz": 5.23, "highest_NQR_line_MHz": 1.53}, "O2": {"Vzz_1e21_V_per_m2": -9.27, "asymmetry": 0.36, "isotope": "17O", "quadrupole_coupling_size_MHz": 5.74, "highest_NQR_line_MHz": 1.68}, "O3": {"Vzz_1e21_V_per_m2": -8.43, "asymmetry": 0.28, "isotope": "17O", "quadrupole_coupling_size_MHz": 5.22, "highest_NQR_line_MHz": 1.54}, "O4": {"Vzz_1e21_V_per_m2": -9.8, "asymmetry": 0.43, "isotope": "17O", "quadrupole_coupling_size_MHz": 6.07, "highest_NQR_line_MHz": 1.76}, "O5": {"Vzz_1e21_V_per_m2": -10.9, "asymmetry": 0.54, "isotope": "17O", "quadrupole_coupling_size_MHz": 6.76, "highest_NQR_line_MHz": 1.93}, "F1": {"Vzz_1e21_V_per_m2": -8.28, "asymmetry": 0.47}, "F2": {"Vzz_1e21_V_per_m2": -9.05, "asymmetry": 0.26}, "F3": {"Vzz_1e21_V_per_m2": 7.16, "asymmetry": 0.81}, "F4": {"Vzz_1e21_V_per_m2": 7.24, "asymmetry": 0.98}, "F5": {"Vzz_1e21_V_per_m2": -7.36, "asymmetry": 0.72}, "F6": {"Vzz_1e21_V_per_m2": -7.35, "asymmetry": 0.34}, "F7": {"Vzz_1e21_V_per_m2": -8.11, "asymmetry": 0.53}}}, "ground_state": {"method": "r²SCAN+U", "program": "dft", "energy_above_hull_meV_per_atom": 53, "magnetic_order": "antiferromagnetic"}, "notes_on_the_results": {"notes": ["By Löwdin's projections, Mn1's d orbitals hold 4.97 electrons, and dxy + dx²−y² − (dxz + dyz)/2 − dz² is +0.35, with z along the axis of Vzz; Mn3's d orbitals hold 4.99 electrons, and dxy + dx²−y² − (dxz + dyz)/2 − dz² is +0.18, with z along the axis of Vzz; Mn5's d orbitals hold 5.13 electrons, and dxy + dx²−y² − (dxz + dyz)/2 − dz² is +0.01, with z along the axis of Vzz. These counts move charge from anions to cations, so they compare only between sites with like neighbours, and to about 0.03 electron. A positive imbalance makes Vzz more positive, but uneven p orbitals, which aren't counted, often outweigh it.", "Where the asymmetry is near 1, Vzz's sign and axis say little.", "The remaining notes are on the crystal's structure and ground state.", "Another structure of this formula, one from the Materials Project in space group C2, lies 16 meV per atom below the crystal.", "The electrons with a U may settle in several states, and this is the lowest that a search found in this cell."]}, "run_times": {"this_property": ["r²SCAN+U single point with electric field gradients (36 atoms, 96 k-points, spin-polarised): 2.7 min on 16 vCPUs (Intel Xeon).", "r²SCAN+U single point (36 atoms, 96 k-points, spin-polarised): 2.9 min on 16 vCPUs (Intel Xeon).", "Together these used 89 vCPU-minutes."]}}